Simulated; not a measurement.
{"formula": "Ga(IO3)3", "space_group": "P6_3", "property": "spin–orbit splittings at the band edges", "method": {"name": "r²SCAN with spin–orbit coupling", "program": "dft", "known_error": "In our tests on 11 semiconductors with no atom heavier than tellurium, r²SCAN's split-off energies were typically 5% under the measured ones (in Carrier and Wei, arXiv:cond-mat/0403409), while its gaps are usually too narrow, and its spin splittings have had only one test against measurement (Sakano et al., arXiv:1205.3005)."}, "notes": ["The bands, and so the gap, were made self-consistent with spin–orbit coupling, with no atom moved.", "Coordinates of k are in the reciprocal axes of the conventional cell.", "The remaining notes are on the crystal's structure and ground state.", "The gap in r²SCAN is typically 20 to 30% too narrow, by our tests."], "values": {"r²SCAN_gap_without_the_coupling_eV": 3.96, "r²SCAN_gap_with_the_coupling_eV": 3.89, "valence_top_at": "near k = (0.5, 0, 0.08)", "conduction_bottom_at": "near k = (0, 0, 0.02)", "valence_spin_splitting_meV": 2, "valence_spin_splitting_coefficient_α_eV_Å": "under 0.05", "conduction_spin_splitting_meV": 8, "conduction_spin_splitting_coefficient_α_eV_Å": 0.17}, "measured": ["Measured: band gap 3.94 eV (powder, optical measurement)."], "structure": {"cell": {"a": 9.128, "c": 5.308}, "sites": [["Ga", "2b", "1/3", "2/3", 0], ["I", "6c", 0.0226, 0.3364, 0.642], ["O", "6c", 0.0482, 0.2207, 0.8928], ["O", "6c", 0.127, 0.5498, 0.7894], ["O", "6c", 0.1915, 0.7128, 0.2283]], "relaxed_in": "r²SCAN", "starting_structure": "a measured one from the Crystallography Open Database"}, "ground_state": {"method": "r²SCAN", "program": "dft", "energy_above_hull_meV_per_atom": 0, "magnetic_order": "none"}, "notes_on_the_results": {"notes": ["Without the coupling, neither edge is a threefold level that lies clear of the other bands, so no split-off energy is given.", "Spins at the valence edge: the band's two branches lie 2.5 meV apart. The edge lies 0.099 Å⁻¹ from M, where time reversal makes them meet, and 1.2 meV higher than the band there. Near M they have no splitting that is linear in k, or one with a coefficient under 0.05 eV Å. The fit gives about 0.035, which is too small to be resolved here.", "Spins at the conduction edge: the band's two branches lie 8.3 meV apart. The edge lies 0.025 Å⁻¹ from Γ, where time reversal makes them meet, and 1.7 meV lower than the band there. Near Γ they part by 2αk, with a linear coefficient α of 0.17 eV Å in every direction. The spins mix Rashba's pattern with a radial one. Their component along any one axis makes up at most 41% of their squared length, with each direction of k weighted by its splitting squared. But the spin–orbit field that splits the branches keeps less to one axis than the spins do, since they follow it more fully along some axes than along others. The field's share, which is the largest α² over the sum of α² along α's three principal axes, is 37%, and counts as the overall share. Rashba's pattern makes up 48% of the spins' squared length, with the same weights."]}, "run_times": {"this_property": ["r²SCAN+SOC single point with band energies (26 atoms, 45 k-points, with a search for the band edges over many further k-points): 93 s on 16 vCPUs (AMD EPYC)."]}}